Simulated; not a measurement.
{"formula": "Y2MgC", "space_group": "P6_3/mmc", "property": "relaxed structure and formation energy", "method": {"name": "r²SCAN", "program": "dft", "known_error": "On alloys and other crystals with few anions or none in our tests, it missed measured formation enthalpies by 0.05 eV per atom and volumes by 1.5% on average. Its competing phases and elements may have used any of our builds. Put on one zero, their energies agreed within 0.13 meV per atom in nine of ten, but about one magnetic run in fifty ended in another state."}, "notes": ["A learned potential took the relaxation's first steps, and DFT finished it. No distortion of lower symmetry was looked for, except any that an order of spins or orbitals brings, so the crystal may be unstable against one.", "The hull is built from a list of measured and predicted phases of these elements, in the same method. Most of those were relaxed by a learned potential and then loosely by DFT, which in a few left the potential's cell as it was.", "In our tests the cohesive energies of 22 transition metals missed by 0.4 eV per atom on average, and a compound carries its elements' errors in proportion.", "The states at the Fermi level are averaged over about 0.1 eV.", "The formation energy is relative to hcp Y (ferromagnetic in r²SCAN, unlike the real metal; the moments lower that metal by about 40 meV per Y atom), hcp Mg and graphite.", "Our list of phases has no other structure of this formula, so none was compared."], "caution": "Some of these results are doubtful; see the notes after them.", "values": {"formation_energy_eV_per_atom": -0.298, "energy_above_hull_meV_per_atom": 27, "cohesive_energy_eV_per_atom": 4.69, "band_gap_eV": 0.0, "states_at_fermi_level_per_eV_per_atom": 0.43, "unenhanced_sommerfeld_coefficient_mJ_per_K2_per_mol_of_atoms": 1.01, "density_g_per_cm3": 3.71, "volume_Å3_per_atom": 23.98, "magnetic_order": "antiferromagnetic", "kind_of_order_is_decided_in_this_method": true, "net_moment_μB_per_formula_unit": 0.0, "dimensions_of_bonding": 3, "is_polar": false, "nearest_neighbours_Å": {"Y–C": 2.47, "Mg–Mg": 3.58}, "neighbours": {"Y": "3 C at 2.47 Å, 9 Y (3 at 3.40 and 6 at 3.58 Å) and 3 Mg at 3.61 Å", "Mg": "6 Mg at 3.58 Å and 6 Y at 3.61 Å [anticuboctahedron]", "C": "6 Y at 2.47 Å [CY₆ octahedron]"}, "lowest_mixture_of_other_formulas": [{"formula": "Y2C", "space_group": "R-3m", "share_of_atoms": 0.596, "formation_energy_eV_per_atom": -0.418, "structure_is_from": "the Materials Project"}, {"formula": "Y6Mg23C", "space_group": "Fm-3m", "share_of_atoms": 0.308, "formation_energy_eV_per_atom": -0.118, "structure_is_by_analogy": true}, {"formula": "Y3MgC3", "space_group": "Pmma", "share_of_atoms": 0.096, "formation_energy_eV_per_atom": -0.409, "structure_is_by_analogy": true}], "energy_above_that_mixture_meV_per_atom": 27}, "structure": {"cell": {"a": 3.585, "c": 17.239}, "sites": [["Y", "4f", "1/3", "2/3", 0.5783], ["Mg", "2c", "1/3", "2/3", 0.25], ["C", "2a", 0, 0, 0]], "relaxed_in": "r²SCAN", "before_relaxation": {"source": "a calculated one from the Alexandria database", "space_group": "P6_3/mmc", "cell": {"a": 3.573, "c": 17.347}, "sites": [["Y", "4f", "1/3", "2/3", 0.5782], ["Mg", "2c", "1/3", "2/3", 0.25], ["C", "2a", 0, 0, 0]]}}, "notes_on_the_results": {"notes": ["Through its 3 C, Y shares edges with 3 Y, and corners with 9 Y (Y–C–Y 93 to 180°). That count leaves out Mg.", "The relaxed crystal is itself among the listed phases, one from Alexandria.", "Only some starts reach its moments, and DFT often gives such a metal moments that the real one lacks, so this one's may not be real."]}, "run_times": {"relaxation_and_ground_state": ["The learned potential PET-MAD, first guess at the structure, which DFT may not use (8 atoms): 13 s on 4 vCPUs (Intel Xeon).", "r²SCAN single point, 10 runs (8 atoms): from 8 s (363 k-points, light settings) to 27 s (588 k-points, spin-polarised) on 4 vCPUs (AMD EPYC), summing to 2.8 min.", "r²SCAN single point, 3 runs (spin-polarised): from 12 s (8 atoms, 588 k-points) to 24 s (16 atoms, 216 k-points, light settings) on 16 vCPUs (AMD EPYC), summing to 55 s.", "r²SCAN relaxation, 3 runs (8 atoms, 363 k-points, 4 steps): from 7 s to 13 s (spin-polarised) on 16 vCPUs (AMD EPYC), summing to 31 s.", "r²SCAN single point with band energies (8 atoms, 588 k-points, bands at 138 k-points, spin-polarised): 17 s on 16 vCPUs (AMD EPYC).", "Together these used 40 vCPU-minutes."]}}